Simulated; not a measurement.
{"formula": "ScHfCu6", "space_group": "Pmm2", "property": "plasma frequency and Fermi velocity", "method": {"name": "r²SCAN", "program": "The DFT code and BoltzTraP2 26.3.1", "known_error": "In our tests on 28 metals, its plasma frequencies missed the measured ones by 13% in the median and were mostly too high, most of all in the magnets Fe and FeSn, at 1.7 and 2.6 times the measured."}, "notes": ["BoltzTraP2 interpolated the bands from 784 irreducible k-points. The sums over the Fermi surface are at 300 K, without spin–orbit coupling. The plasma frequency is Drude's, unscreened. All electrons are taken to have one mean free path λ, which isn't calculated. Correlations that make electrons heavier are left out."], "values": {"plasma_frequency_eV": 4.23, "rms_fermi_velocity_1e5_m_per_s": 4.72, "resistivity_times_mean_free_path_1e-16_ohm_m2": 14.0, "lowest_plasma_frequency_eV": 3.8, "highest_plasma_frequency_eV": 4.87, "resistivity_times_mean_free_path_along_best_axis_1e-16_ohm_m2": 10.8, "resistivity_times_mean_free_path_along_worst_axis_1e-16_ohm_m2": 17.5}, "structure": {"cell": {"a": 4.41, "b": 5.486, "c": 4.588}, "sites": [["Sc", "1a", 0, 0, 0], ["Hf", "1d", 0.5, 0.5, 0.2999], ["Cu", "1b", 0, 0.5, 0.9592], ["Cu", "1c", 0.5, 0, 0.3425], ["Cu", "2g", 0, 0.2578, 0.4927], ["Cu", "2h", 0.5, 0.2448, 0.8045]], "relaxed_in": "r²SCAN", "starting_structure": "a calculated one from the Open Quantum Materials Database"}, "ground_state": {"method": "r²SCAN", "program": "dft", "energy_above_hull_meV_per_atom": 33, "magnetic_order": "none"}, "notes_on_the_results": {"notes": ["The plasma frequency is 4.87 eV along b, 3.92 along c and 3.80 along a, with a root mean square of 4.23. On their own k-mesh, these sums have 0.43 states per eV and atom at the Fermi level.", "The resistivity times λ is 10.8 × 10⁻¹⁶ Ω m² along b, 15.6 along c and 17.5 along a, with a harmonic mean of 14.0."]}, "run_times": {"this_property": ["r²SCAN single point with band energies (8 atoms, 360 k-points, bands at 128 k-points): 36 s on 4 vCPUs (AMD EPYC).", "r²SCAN single point with band energies, 4 runs (8 atoms, 360 k-points): from 15 s (bands at 320 k-points) to 31 s (bands at 784 k-points) on 16 vCPUs (AMD EPYC), summing to 81 s.", "BoltzTraP2, band interpolation and Boltzmann transport, 3 runs (8 atoms, 6 bands): from 6 s (128 irreducible k-points) to 8 s (784 irreducible k-points) on 4 vCPUs (AMD EPYC), summing to 20 s.", "Together these used 25 vCPU-minutes."]}}